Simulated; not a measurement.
{"formula": "Sr5Ag2O8", "space_group": "I4/mmm", "property": "orbital make-up of the electronic states", "method": {"name": "r²SCAN, with Löwdin's projections of the states", "program": "our DFT code", "known_error": "In our tests on 61 crystals, our DFT code and VASP agreed within 0.05 eV on a centre and 1 point on a share nine times in ten, but another choice of orbitals often changes a share by 10 to 60% of itself, and typically moves a centre by 0.1 eV, or by 0.3 for an early metal's d and 0.7 for a metal's p."}, "notes": ["Our DFT code projects the states on free atoms' orbitals, made orthogonal by Löwdin's method, and our own script averages over energy, so counts and shares are approximate.", "A shell's centre is the mean energy of the middle 80% of its filled states, over all its element's atoms, and its marks are the means around their 10% and 90% points. Its count includes its share of the bonds, so a formally empty shell has one too.", "What a shell has below the lowest energy that is counted, as in the 2s bands of N, O and F, is left out, so its count can be short.", "Energies are from the valence-band top, and states are counted down to −12 eV. A shell may have gaps between its marks, so its centre is a mean and needn't be a level. Weight in a distant band can pull a mark far out, and the centre too.", "The shares of the highest filled and the lowest empty state are means over any states that are degenerate with them. Those within 0.3 eV can differ, since a flatter band nearby can outweigh that state.", "The rest of the states lies in shells that aren't named, such as most elements' outer s, or in no orbital, as between the atoms. Most metals' empty p shells aren't projected on, so their neighbours' counts and shares take in part of that weight.", "The empty d shell of Sr is projected on for the shares, and not for the counts.", "The d shell of Sr is wide enough to take in part of the neighbours' states, so its weight in the filled states can be too high.", "The remaining notes are on the crystal's structure and ground state.", "In our tests on oxides and fluorides of Cu or Ag that is beyond divalent, the gap in r²SCAN was typically 45 to 65% narrower than HSE06's, which may itself be too wide."], "structure": {"cell": {"a": 8.317, "c": 6.498}, "sites": [["Ag", "4d", 0, 0.5, 0.25], ["Sr", "2a", 0, 0, 0], ["Sr", "8h", 0.2772, 0.2772, 0], ["O", "16n", 0, 0.2573, 0.238]], "relaxed_in": "r²SCAN", "starting_structure": "a calculated one, made by putting other elements into a structure from the Materials Project or the Crystallography Open Database and relaxing it with the learned potential PET-OMat"}, "values": {"filled_shells": {"Ag 4d": {"electrons_per_atom": 9.1, "centre_eV": -4.38, "lower_mark_eV": -5.3, "upper_mark_eV": -1.4}, "O 2p": {"electrons_per_atom": 5.2, "centre_eV": -1.43, "lower_mark_eV": -3.9, "upper_mark_eV": -0.3}}, "shares_within_0.3_eV_of_the_valence_band_top_percent": {"O 2p": 85, "Ag 4d": 10, "Sr 4d": 3, "the rest": 2}, "shares_within_0.3_eV_of_the_conduction_band_bottom_percent": {"O 2p": 49, "Ag 4d": 32, "Sr 4d": 7, "the rest": 12}, "shares_of_the_highest_filled_state_percent": {"O 2p": 89, "Ag 4d": 9, "the rest": 2}, "shares_of_the_lowest_empty_state_percent": {"O 2p": 45, "Ag 4d": 33, "Sr 4d": 9, "the rest": 14}}, "ground_state": {"method": "r²SCAN", "program": "our DFT code", "energy_above_hull_meV_per_atom": 0, "magnetic_order": "none"}, "run_times": {"this_property": ["Our DFT code, r²SCAN single point with density of states, 2 runs (15 atoms, 5×5×5 k-mesh, 11×11×11 k-mesh for the density of states): 15 to 22 s each on 16 vCPUs (AMD EPYC).", "Of these, the runs added for the analysis of the shells (methods run: r²SCAN) used 5.9 vCPU-minutes.", "Of these, the runs added for the analysis of the band edges (methods run: r²SCAN) used 4.0 vCPU-minutes.", "A calculation may also rest on runs that weren't added for it."]}}